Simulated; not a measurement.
{"formula": "MoCrAs3", "space_group": "C2/m", "property": "altermagnetism and spin splitting", "method": {"name": "r²SCAN", "program": "dft", "known_error": "Its classing of a given order agreed with a second analysis for all 137 antiferromagnets in our tests, so it is as sure as the calculated order and structure."}, "notes": ["These values belong to the calculated collinear order, which may well not be the real one, and another order would have others.", "In the calculated order, spins are opposed in half of the Cr–Cr pairs at 3.19 Å and in all at 3.27 Å. The real crystal's pattern can be another.", "The remaining notes are on the crystal's structure and ground state.", "r²SCAN puts the magnetic metals Cr, Fe and Co too low in energy beside many of their compounds, so one that has been made can seem unstable, most of all where that element is among its competing phases.", "r²SCAN can give a metal moments that are too large, or that the real one lacks, and can choose the wrong order."], "caution": "The crystal's structure or ground state is in some doubt; see the notes after the results.", "structure": {"cell": {"a": 13.286, "b": 3.269, "c": 9.752, "beta": 126.29}, "sites": [["Mo", "4i", 0.1463, 0, 0.3661], ["Cr", "4i", 0.2491, 0, 0.1396], ["As", "4i", 0.0968, 0, 0.8253], ["As", "4i", 0.3762, 0, 0.4572], ["As", "4i", 0.3944, 0, 0.8683]], "relaxed_in": "r²SCAN", "starting_structure": "a calculated one, made by putting other elements into a structure from the Materials Project or the Crystallography Open Database and relaxing it with the learned potential PET-OMat"}, "values": {"is_altermagnet": false, "largest_spin_moment_within_a_sphere_μB": 2.35}, "ground_state": {"method": "r²SCAN", "program": "dft", "energy_above_hull_meV_per_atom": 88, "magnetic_order": "antiferromagnetic"}, "notes_on_the_results": {"notes": ["It isn't an altermagnet, since a translation takes one spin's atoms to the other's, which makes the two spins' bands the same at every k-point. None of the orders that were searched is one.", "The remaining notes are on the crystal's structure and ground state.", "In its magnetic order, a distortion shifts atoms by up to 0.03 Å, which is averaged out in the structure that is given."]}}